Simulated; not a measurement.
{"formula": "Ni3AlO6", "space_group": "P-3m1", "property": "band gap", "method": {"name": "HSE06, without phonons or spin–orbit coupling", "program": "dft", "known_error": "In our tests HSE06 and r²SCAN disagreed on which magnets are half-metals, as on Co₂MnSi and Co₂FeSi, and we have no test of one spin's gap against measurement."}, "notes": ["HSE06 exaggerates a metal's splitting of the spins, and can make a half-metal of one that really has no such gap, or no moments.", "The calculation keeps the crystal's symmetry, so it could miss a gap that needs orbitals or charges to order, or atoms to pair.", "The remaining notes are on the crystal's structure and ground state.", "r²SCAN+U can choose the wrong magnetic order, or give one to a crystal that really has none."], "caution": "The crystal's structure or ground state is in some doubt; see the notes after the results.", "structure": {"cell": {"a": 5.686, "c": 14.121}, "sites": [["Ni", "1a", 0, 0, 0], ["Ni", "2d", "1/3", "2/3", 0.3283], ["Ni", "3f", 0.5, 0, 0.5], ["Ni", "6i", 0.1695, 0.8305, 0.1654], ["Al", "2c", 0, 0, 0.3698], ["Al", "2d", "1/3", "2/3", 0.9474], ["O", "2c", 0, 0, 0.247], ["O", "2d", "1/3", "2/3", 0.0719], ["O", "2d", "1/3", "2/3", 0.5599], ["O", "6i", 0.1599, 0.8401, 0.9076], ["O", "6i", 0.173, 0.827, 0.4132], ["O", "6i", 0.4786, 0.5214, 0.2394]], "relaxed_in": "r²SCAN+U (U = 2.4 eV on Ni)", "starting_structure": "a calculated one from the Materials Project"}, "values": {"band_gap_eV": 0.0, "gap_of_one_spin_eV": 3.68, "sizes_of_the_largest_moments_within_atomic_spheres_μB": {"Ni": 1.7, "O": 0.24}}, "ground_state": {"method": "r²SCAN+U", "program": "dft", "energy_above_hull_meV_per_atom": 82, "band_gap_eV": 0.0, "magnetic_order": "ferromagnetic"}, "notes_on_the_results": {"notes": ["It is a half-metal in HSE06: the minority spin has a gap of 3.68 eV, with the Fermi level about 2.0 eV above the gap's lower edge.", "In r²SCAN+U it is a half-metal too.", "The remaining notes are on the crystal's structure and ground state.", "The Ni ions lie on a symmetry axis and, by a rough count from the net moment, may have their d level partly filled, and no run started from a Jahn–Teller distortion that alternates from ion to ion. So r²SCAN+U could have missed a gap that needs such a distortion, or an order of the orbitals or charges.", "The crystal comes out as a metal with its U, which suits insulators: a U favours moments, and an order of charges or orbitals that would open a gap can be missed."]}, "run_times": {"this_property": ["HSE06 single point with band energies, 2 runs (40 atoms, 50 k-points, bands at 4 k-points, spin-polarised): 8.9 to 9.8 min each on 32 vCPUs (AMD EPYC).", "PBEsol+U single point, 6 runs (40 atoms, 9 k-points, spin-polarised): 13 to 49 s each on 4 vCPUs (AMD EPYC), summing to 3.6 min.", "PBEsol+U search for the lowest filling of the orbitals (40 atoms, 9 k-points, spin-polarised, light settings): 13 min on 4 vCPUs (AMD EPYC).", "Together these used 11 vCPU-hours."]}}